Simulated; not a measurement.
{"formula": "Sr10Mg5W4MoO30", "space_group": "P-1", "property": "Bader charges", "method": {"name": "r²SCAN, with Bader's analysis of the density", "program": "our DFT code", "known_error": "In our tests on over 100 crystals, our DFT code's and VASP's mean charges of an element differed by 0.01 e in the median, and by about 0.3 e at most, in perchlorates, where our DFT code's match a calculation with all the electrons."}, "notes": ["Sites are numbered by element in the order of the structure's list, and are given only where an element's atoms differ by 0.05 e or more.", "A Bader charge is not an oxidation state: in a salt it's usually smaller, and in an alloy it also counts how the atoms share the space.", "Our own script averages the atoms' charges, and gives any maximum of the density on a bond between two like atoms of a non-metal or metalloid to those atoms.", "The values leave out spin–orbit coupling.", "The remaining notes are on the crystal's structure and ground state.", "The gap in r²SCAN is typically 20 to 30% too narrow, by our tests."], "structure": {"cell": {"a": 5.57, "b": 5.598, "c": 23.02, "alpha": 89.6, "beta": 83.1, "gamma": 60.28}, "sites": [["Sr", "2i", 0.0988, 0.4509, 0.3505], ["Sr", "2i", 0.1007, 0.9494, 0.8501], ["Sr", "2i", 0.2997, 0.8506, 0.5492], ["Sr", "2i", 0.3007, 0.3493, 0.0502], ["Sr", "2i", 0.4993, 0.2508, 0.7498], ["Mg", "1a", 0, 0, 0], ["Mg", "2i", 0.1999, 0.4, 0.2002], ["Mg", "2i", 0.3996, 0.8002, 0.3998], ["W", "2i", 0.2001, 0.8999, 0.6999], ["W", "2i", 0.4, 0.3, 0.8999], ["Mo", "1g", 0, 0.5, 0.5], ["O", "2i", 0.0116, 0.2427, 0.7463], ["O", "2i", 0.0398, 0.2142, 0.2577], ["O", "2i", 0.0591, 0.9372, 0.3557], ["O", "2i", 0.1403, 0.4628, 0.8444], ["O", "2i", 0.1604, 0.1856, 0.9425], ["O", "2i", 0.1866, 0.158, 0.4535], ["O", "2i", 0.2113, 0.6428, 0.9464], ["O", "2i", 0.2388, 0.6139, 0.4572], ["O", "2i", 0.2615, 0.3362, 0.555], ["O", "2i", 0.3403, 0.8626, 0.0445], ["O", "2i", 0.3604, 0.5856, 0.1426], ["O", "2i", 0.3884, 0.5571, 0.6534], ["O", "2i", 0.4114, 0.0427, 0.1465], ["O", "2i", 0.4402, 0.0139, 0.6573], ["O", "2i", 0.4596, 0.7373, 0.7554]], "relaxed_in": "r²SCAN", "starting_structure": "a calculated one from the Materials Project"}, "values": {"mean_charges_e": {"Sr": 1.64, "Mg": 1.76, "W": 3.13, "Mo": 2.87, "O": -1.35}, "charges_of_unlike_sites_e": {"O1": -1.37, "O2": -1.36, "O3": -1.36, "O4": -1.36, "O5": -1.36, "O6": -1.32, "O7": -1.37, "O8": -1.32, "O9": -1.32, "O10": -1.36, "O11": -1.36, "O12": -1.37, "O13": -1.37, "O14": -1.36, "O15": -1.36}, "mean_basin_volumes_Å3": {"Sr": 15.8, "Mg": 4.4, "W": 8.3, "Mo": 8.2, "O": 13.2}}, "ground_state": {"method": "r²SCAN", "program": "our DFT code", "energy_above_hull_meV_per_atom": 0, "magnetic_order": "none"}, "run_times": {"this_property": ["Our DFT code, r²SCAN single point with Bader charges (50 atoms, 70 k-points): 74 s on 16 vCPUs (Intel Xeon)."]}}